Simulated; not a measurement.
{"formula": "Y2SiO5", "space_group": "C2/c", "property": "relaxed structure and ground state", "method": {"name": "PBEsol", "program": "dft", "in_general": "The crystal is relaxed with density functional theory in a plane-wave PAW code, using PBEsol, a GGA functional, with spin. DFT starts from a learned potential's guess (PET-MAD or PET-OMat) where that lies near the starting structure, and from the starting structure too where the guess goes far. A few collinear magnetic orders are tried wherever a moment survives, and the relaxation keeps the starting symmetry unless such an order lowers it. All this is at 0 K, for perfectly ordered crystals, without zero-point energy, spin–orbit coupling, a Hubbard U or long-range dispersion forces."}, "values": {"volume_Å3_per_atom": 13.24, "density_g_per_cm3": 4.48, "formation_energy_eV_per_atom": -3.447, "band_gap_eV": 4.85, "least_direct_gap_eV": 4.85, "magnetic_order": "none"}, "structure": {"cell": {"a": 14.406, "b": 6.708, "c": 10.363, "beta": 122.22}, "sites": [["Y", "8f", 0.0359, 0.244, 0.4641], ["Y", "8f", 0.1408, 0.1247, 0.8348], ["Si", "8f", 0.1819, 0.4093, 0.3079], ["O", "8f", 0.0178, 0.0955, 0.8976], ["O", "8f", 0.0892, 0.4991, 0.1406], ["O", "8f", 0.1184, 0.2115, 0.3198], ["O", "8f", 0.2024, 0.1473, 0.6744], ["O", "8f", 0.2009, 0.4314, 0.9392]], "relaxed_in": "PBEsol", "starting_structure": "a measured one from the Crystallography Open Database", "before_relaxation": {"space_group": "C2/c", "cell": {"a": 14.402, "b": 6.721, "c": 10.41, "beta": 122.2}, "sites": [["Y", "8f", 0.037, 0.243, 0.466], ["Y", "8f", 0.141, 0.122, 0.835], ["Si", "8f", 0.181, 0.407, 0.308], ["O", "8f", 0.015, 0.102, 0.897], ["O", "8f", 0.089, 0.498, 0.143], ["O", "8f", 0.118, 0.213, 0.318], ["O", "8f", 0.202, 0.157, 0.67], ["O", "8f", 0.203, 0.429, 0.94]]}}, "measured": ["Measured at an unlisted temperature: a = 14.402 Å, b = 6.721 Å, c = 10.410 Å and β = 122.20° (Kristallografiya 15, 926, 1970; COD 1542007). The relaxed volume is 0.6% smaller. In the measured cell, the relaxed fractional coordinates put every atom within 0.08 Å of its measured place."], "notes_on_the_results": {"notes": ["Relaxed Y₂SiO₅: space group C2/c, 32 atoms in the primitive cell, 13.24 Å³ per atom, 4.48 g/cm³", "Neighbours: Y1 has 7 O at 2.20 to 2.58 Å [1 more O at 3.33 Å]. Y2 has 6 O (1 at 2.20, 4 at 2.27 and 1 at 2.28 Å) [1 more O at 3.06 Å]. Si has 4 O at 1.62 to 1.65 Å [SiO₄ tetrahedron, angles 102 to 114°]. O1 has 4 Y (2 at 2.20, 1 at 2.28 and 1 at 2.35 Å). O2, O4 and O5 have 1 Si at 1.62 to 1.64 Å and 2 Y at 2.27 to 2.33 Å. O3 has 1 Si at 1.65 Å and 3 Y (1 at 2.27, 1 at 2.36 and 1 at 2.58 Å). The shortest Y–Si distance is 3.10 Å, Y–Y 3.39 Å and Si–Si 3.99 Å.", "Formation energy: −3.447 eV per atom, from hcp Y (space group P6_3/mmc), Si (space group Fd-3m) and O₂ molecules.", "Magnetism: no moments survive from a start with parallel spins.", "Band gap (PBEsol): 4.85 eV, direct, at Γ."]}, "run_times": {"this_calculation": ["The learned potential PET-MAD, first guess at the structure, which DFT may not use (32 atoms): 14 s on 4 vCPUs (Intel Xeon).", "PBEsol single point (32 atoms, 30 k-points, spin-polarised): 49 s on 4 vCPUs (Intel Xeon).", "PBEsol single point (32 atoms, 108 k-points): 5 s on 16 vCPUs (AMD EPYC).", "PBEsol relaxation (32 atoms, 30 k-points, 8 steps): 19 s on 16 vCPUs (AMD EPYC).", "PBEsol single point with band energies, 2 runs (32 atoms, 30 k-points): 5 s (bands at 21 k-points) and 9 s (bands at 65 k-points) on 16 vCPUs (AMD EPYC).", "Together these used 14 vCPU-minutes."]}}